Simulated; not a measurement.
{"formula": "Ba3AuZn3", "space_group": "C2/m", "property": "orbital make-up of the electronic states", "method": {"name": "r²SCAN, with Löwdin's projections of the states", "program": "our DFT code", "known_error": "In our tests on 61 crystals, our DFT code and VASP agreed within 0.05 eV on a centre and 1 point on a share nine times in ten, but another choice of orbitals often changes a share by 10 to 60% of itself, and typically moves a centre by 0.1 eV, or by 0.3 for an early metal's d and 0.7 for a metal's p."}, "notes": ["Our DFT code projects the states on free atoms' orbitals, made orthogonal by Löwdin's method, and our own script averages over energy, so counts and shares are approximate.", "A shell's centre is the mean energy of the middle 80% of its filled states, over all its element's atoms, and its marks are the means around their 10% and 90% points. Its count includes its share of the bonds, so a formally empty shell has one too.", "In our tests against measurement (in arXiv:1505.05245 and arXiv:2007.11150), r²SCAN put the d states of Zn and Cd 1.6 to 3.2 eV too high.", "Energies are from the Fermi level, and states are counted down to −12 eV, or −17 for Ba 5p and Zn 3d. A shell may have gaps between its marks, so its centre is a mean and needn't be a level. Weight in a distant band can pull a mark far out, and the centre too.", "Densities of states are of both spins, and are converged to about 5%, except beside narrow peaks and in dips. Those at the Fermi level are averaged over about 0.1 eV, so beside a steep edge they take in its tail.", "The rest of the states lies in shells that aren't named, such as most elements' outer s, or in no orbital, as between the atoms. Most metals' empty p shells aren't projected on, so their neighbours' counts and shares take in part of that weight.", "The empty d shell of Ba is projected on for the shares, and not for the counts.", "The d shell of Ba is wide enough to take in part of the neighbours' states, so its weight at the Fermi level can be too high.", "These states are calculated without spin–orbit coupling, which would split Au 5d and Ba 5p."], "structure": {"cell": {"a": 11.939, "b": 4.687, "c": 16.608, "beta": 108.68}, "sites": [["Ba", "4i", 0.0237, 0, 0.3933], ["Ba", "4i", 0.1083, 0, 0.9213], ["Ba", "4i", 0.2475, 0, 0.2384], ["Au", "4i", 0.2687, 0, 0.6108], ["Zn", "4i", 0.3227, 0, 0.4603], ["Zn", "4i", 0.4112, 0, 0.9213], ["Zn", "4i", 0.451, 0, 0.7641]], "relaxed_in": "r²SCAN", "starting_structure": "a calculated one from the Alexandria database"}, "values": {"filled_shells": {"Ba 5p": {"electrons_per_atom": 6.0, "centre_eV": -14.28, "lower_mark_eV": -14.5, "upper_mark_eV": -14.0}, "Au 5d": {"electrons_per_atom": 9.8, "centre_eV": -4.77, "lower_mark_eV": -5.7, "upper_mark_eV": -4.2}, "Zn 3d": {"electrons_per_atom": 10.0, "centre_eV": -7.4, "lower_mark_eV": -7.6, "upper_mark_eV": -7.2}}, "states_at_the_fermi_level_per_eV_per_atom": 0.77, "mean_states_per_eV_per_atom_in_ranges_from_the_fermi_level": {"−1.5 to 0 eV": 0.49, "−0.3 to 0 eV": 0.7, "0 to 0.3 eV": 0.83, "0 to 1.5 eV": 0.94}, "shares_at_the_fermi_level_percent": {"Ba 5d": 62, "Au 5d": 1, "the rest": 37}, "states_at_the_fermi_level_per_eV_per_atom_of_its_element": {"Ba 5d": 1.11, "Au 5d": 0.054, "Zn 3d": 0.005}}, "ground_state": {"method": "r²SCAN", "program": "our DFT code", "energy_above_hull_meV_per_atom": 50, "magnetic_order": "none"}, "notes_on_the_results": {"notes": ["Within 1.5 eV of the Fermi level the density of states, per eV and atom and averaged over about 0.1 eV, is highest (1.30) at +1.00 eV. Within 1.5 eV of the Fermi level it is lowest (0.21) at −1.35 eV."]}, "run_times": {"this_property": ["Our DFT code, r²SCAN single point with density of states, 2 runs (14 atoms, 8×8×8 k-mesh, 15×15×15 k-mesh for the density of states): 3.9 to 4.7 min each on 16 vCPUs (AMD EPYC).", "Of these, the runs added for the analysis of the shells (methods run: r²SCAN) used 62 vCPU-minutes.", "Of these, the runs added for the analysis of the Fermi level (methods run: r²SCAN) used 75 vCPU-minutes.", "A calculation may also rest on runs that weren't added for it."]}}